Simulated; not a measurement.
{"formula": "YVS3", "space_group": "Pnma", "property": "phonon spectrum", "method": {"name": "harmonic phonons by finite displacements in r²SCAN", "program": "The DFT code for the forces and phonopy 4.13 for the interpolation, with our own scripts for the force constants and sums", "known_error": "In our tests of r²SCAN on magnetic insulators, mostly with a U, the highest optical frequency at Γ, without any longitudinal shift, was typically 1% from the measured one and at worst 35% (17 crystals), and the entropy, which lacks the spins' part, up to 22% too low (4)."}, "notes": ["The force constants are from frozen waves at 8 distinct wavevectors, on a superlattice that is at least 12 Å across.", "The sums over the modes are given whether or not the crystal survives to each temperature, and leave out anharmonicity, thermal expansion and the spins' part.", "An instability between the calculated wavevectors could be missed, as could a weak one to a uniform strain.", "The Debye temperature is that of a Debye spectrum with the same mean frequency, and can lie far from the usual one, which rests on the sound waves.", "The dispersion's lines are in the reciprocal axes of the conventional cell, and run from Γ up to the wave that doubles the primitive cell. A point with * is interpolated, which is least sure for the lowest branches, and can make a real mode imaginary. Without the LO–TO splitting, its longitudinal modes may be too low at ζ = 0, and any interpolated point is less sure.", "Wavevectors q are in the reciprocal axes of the conventional cell.", "The remaining notes are on the crystal's structure and ground state.", "r²SCAN can choose the wrong magnetic order, or give one to a crystal that really has none."], "caution": "Some of these results are doubtful; see the notes after them.", "structure": {"cell": {"a": 6.804, "b": 9.085, "c": 6.239}, "sites": [["Y", "4c", 0.1023, 0.25, 0.4586], ["V", "4a", 0, 0, 0], ["S", "4c", 0.4697, 0.25, 0.6301], ["S", "8d", 0.1868, 0.56, 0.6747]], "relaxed_in": "r²SCAN", "starting_structure": "a calculated one from the Alexandria database"}, "values": {"has_imaginary_modes": false, "highest_frequency_cm-1": 345, "optical_frequencies_at_gamma_cm-1": [52, 87, 99, 99, 102, 108, 110, 120, 124, 124, 129, 140, 144, 149, 154, 160, 173, 189, 190, 191, 192, 199, 200, 201, 202, 205, 209, 216, 220, 228, 231, 236, 245, 248, 259, 264, 272, 274, 277, 284, 285, 286, 287, 290, 296, 298, 306, 314, 314, 323, 323, 325, 326, 327, 328, 329, 345], "frequencies_at_zone_boundary_cm-1": {"q = (0, 1/2, 0)": [45, 45, 67, 67, 83, 83, 97, 97, 111, 111, 114, 114, 134, 134, 142, 142, 159, 159, 160, 160, 186, 186, 194, 194, 197, 197, 200, 200, 213, 213, 226, 226, 232, 232, 240, 240, 240, 240, 275, 275, 277, 277, 281, 281, 288, 288, 298, 298, 306, 306, 308, 308, 317, 317, 321, 321, 330, 330, 342, 342], "q = (0, 1/2, 1/2)": [62, 62, 79, 79, 92, 92, 96, 96, 96, 96, 104, 104, 158, 158, 166, 166, 166, 166, 169, 169, 176, 176, 183, 183, 189, 189, 199, 199, 213, 213, 218, 218, 219, 219, 238, 238, 251, 251, 255, 255, 271, 271, 284, 284, 292, 292, 298, 298, 303, 303, 306, 306, 319, 319, 332, 332, 341, 341, 343, 343], "q = (0, 0, 1/2)": [63, 63, 66, 66, 79, 79, 90, 90, 104, 104, 128, 128, 135, 135, 149, 149, 154, 154, 176, 176, 190, 190, 196, 196, 197, 197, 200, 200, 200, 200, 214, 214, 232, 232, 239, 239, 246, 246, 265, 265, 265, 265, 287, 287, 288, 288, 296, 296, 298, 298, 314, 314, 322, 322, 330, 330, 342, 342, 343, 343], "q = (1/2, 1/2, 0)": [64, 64, 64, 64, 91, 91, 91, 91, 111, 111, 111, 111, 156, 156, 156, 156, 166, 166, 166, 166, 176, 176, 176, 176, 189, 189, 189, 189, 212, 212, 212, 212, 242, 242, 242, 242, 262, 262, 262, 262, 280, 280, 280, 280, 299, 299, 299, 299, 305, 305, 305, 305, 318, 318, 318, 318, 342, 342, 342, 342], "q = (1/2, 0, 1/2)": [68, 68, 79, 79, 85, 85, 95, 95, 102, 102, 119, 119, 130, 130, 133, 133, 137, 137, 168, 168, 181, 181, 191, 191, 194, 194, 203, 203, 215, 215, 226, 226, 231, 231, 242, 242, 259, 259, 260, 260, 275, 275, 280, 280, 288, 288, 300, 300, 301, 301, 318, 318, 324, 324, 330, 330, 334, 334, 334, 334], "q = (1/2, 0, 0)": [69, 69, 69, 69, 90, 90, 103, 103, 112, 112, 114, 114, 127, 127, 152, 152, 158, 158, 163, 163, 167, 167, 179, 179, 188, 188, 201, 201, 216, 216, 226, 226, 227, 227, 254, 254, 255, 255, 270, 270, 272, 272, 287, 287, 289, 289, 298, 298, 310, 310, 316, 316, 322, 322, 326, 326, 335, 335, 337, 337], "q = (1/2, 1/2, 1/2)": [75, 75, 75, 75, 84, 84, 84, 84, 109, 109, 109, 109, 133, 133, 133, 133, 166, 166, 166, 166, 185, 185, 185, 185, 202, 202, 202, 202, 211, 211, 211, 211, 241, 241, 241, 241, 253, 253, 253, 253, 283, 283, 283, 283, 291, 291, 291, 291, 308, 308, 308, 308, 318, 318, 318, 318, 340, 340, 340, 340]}, "dispersion_cm-1": {"(ζ, 0, 0)": {"ζ = 0": [0, 0, 0, 52, 87, 99, 99, 102, 108, 110, 120, 124, 124, 129, 140, 144, 149, 154, 160, 173, 189, 190, 191, 192, 199, 200, 201, 202, 205, 209, 216, 220, 228, 231, 236, 245, 248, 259, 264, 272, 274, 277, 284, 285, 286, 287, 290, 296, 298, 306, 314, 314, 323, 323, 325, 326, 327, 328, 329, 345], "ζ = 1/4*": [37, 47, 62, 79, 83, 91, 92, 102, 107, 111, 119, 124, 130, 133, 138, 140, 145, 152, 155, 177, 181, 184, 186, 193, 193, 194, 197, 205, 206, 215, 222, 224, 225, 231, 240, 250, 254, 256, 267, 268, 277, 281, 284, 286, 286, 287, 293, 297, 300, 305, 318, 319, 320, 321, 324, 326, 329, 330, 336, 343], "ζ = 1/2": [69, 69, 69, 69, 90, 90, 103, 103, 112, 112, 114, 114, 127, 127, 152, 152, 158, 158, 163, 163, 167, 167, 179, 179, 188, 188, 201, 201, 216, 216, 226, 226, 227, 227, 254, 254, 255, 255, 270, 270, 272, 272, 287, 287, 289, 289, 298, 298, 310, 310, 316, 316, 322, 322, 326, 326, 335, 335, 337, 337]}, "(0, ζ, 0)": {"ζ = 0": [0, 0, 0, 52, 87, 99, 99, 102, 108, 110, 120, 124, 124, 129, 140, 144, 149, 154, 160, 173, 189, 190, 191, 192, 199, 200, 201, 202, 205, 209, 216, 220, 228, 231, 236, 245, 248, 259, 264, 272, 274, 277, 284, 285, 286, 287, 290, 296, 298, 306, 314, 314, 323, 323, 325, 326, 327, 328, 329, 345], "ζ = 1/4*": [25, 36, 51, 54, 87, 90, 95, 103, 108, 110, 116, 121, 130, 130, 142, 147, 150, 157, 164, 167, 176, 189, 192, 193, 198, 199, 199, 206, 210, 217, 218, 218, 229, 233, 238, 243, 245, 249, 267, 274, 278, 279, 282, 282, 285, 292, 293, 294, 300, 304, 312, 314, 318, 321, 321, 325, 325, 333, 336, 345], "ζ = 1/2": [45, 45, 67, 67, 83, 83, 97, 97, 111, 111, 114, 114, 134, 134, 142, 142, 159, 159, 160, 160, 186, 186, 194, 194, 197, 197, 200, 200, 213, 213, 226, 226, 232, 232, 240, 240, 240, 240, 275, 275, 277, 277, 281, 281, 288, 288, 298, 298, 306, 306, 308, 308, 317, 317, 321, 321, 330, 330, 342, 342]}, "(0, 0, ζ)": {"ζ = 0": [0, 0, 0, 52, 87, 99, 99, 102, 108, 110, 120, 124, 124, 129, 140, 144, 149, 154, 160, 173, 189, 190, 191, 192, 199, 200, 201, 202, 205, 209, 216, 220, 228, 231, 236, 245, 248, 259, 264, 272, 274, 277, 284, 285, 286, 287, 290, 296, 298, 306, 314, 314, 323, 323, 325, 326, 327, 328, 329, 345], "ζ = 1/4*": [36, 38, 68, 75, 75, 89, 91, 99, 103, 103, 113, 129, 130, 135, 139, 142, 153, 156, 168, 185, 187, 191, 192, 194, 196, 196, 201, 203, 206, 208, 212, 217, 228, 234, 235, 244, 245, 258, 262, 262, 272, 275, 283, 283, 284, 293, 295, 295, 300, 303, 306, 317, 322, 322, 326, 330, 333, 335, 338, 345], "ζ = 1/2": [63, 63, 66, 66, 79, 79, 90, 90, 104, 104, 128, 128, 135, 135, 149, 149, 154, 154, 176, 176, 190, 190, 196, 196, 197, 197, 200, 200, 200, 200, 214, 214, 232, 232, 239, 239, 246, 246, 265, 265, 265, 265, 287, 287, 288, 288, 296, 296, 298, 298, 314, 314, 322, 322, 330, 330, 342, 342, 343, 343]}}, "density_of_states": {"bin_width_cm-1": 20, "percent_of_modes": [0, 0, 1, 5, 7, 6, 5, 5, 6, 9, 8, 5, 7, 6, 10, 9, 9, 3]}, "mean_frequency_cm-1": 213, "mean_frequency_by_element_cm-1": {"Y": 132, "V": 200, "S": 245}, "debye_temperature_of_the_mean_frequency_K": 409, "widest_gap_cm-1": 0, "zero_point_energy_meV_per_atom": 39.7, "vibrational_free_energy_meV_per_atom": {"50 K": 39, "100 K": 37, "200 K": 23, "298 K": -2, "600 K": -118, "1000 K": -330}, "vibrational_entropy_J_per_K_mol_atoms": {"50 K": 2.1, "100 K": 7.8, "200 K": 19.4, "298 K": 28.0, "600 K": 44.5, "1000 K": 57.1}, "isochoric_heat_capacity_J_per_K_mol_atoms": {"50 K": 4.6, "100 K": 12.5, "200 K": 20.2, "298 K": 22.6, "600 K": 24.3, "1000 K": 24.7}, "isochoric_specific_heat_at_298_K_J_per_g_K": 0.479, "mean_on_site_force_constant_N_per_m": {"Y": 115, "V": 136, "S": 124}, "rms_displacement_along_one_axis_at_298_K_Å": {"Y": 0.093, "V": 0.082, "S": 0.087}, "rms_displacement_along_one_axis_at_0_K_Å": {"Y": 0.042, "V": 0.044, "S": 0.05}, "rms_displacement_by_axis_at_298_K_Å": {"Y": {"a": 0.078, "b": 0.102, "c": 0.099}, "V": {"a": 0.084, "b": 0.08, "c": 0.084}, "S": {"a": 0.084, "b": 0.087, "c": 0.088}}}, "ground_state": {"method": "r²SCAN", "program": "dft", "energy_above_hull_meV_per_atom": 31, "magnetic_order": "ferromagnetic"}, "notes_on_the_results": {"notes": ["With so small a gap the electrons are smeared by 0.15 eV, as a metal's are, which can put some of them across it.", "The band gap in r²SCAN is too small for Born charges, so the LO–TO splitting is left out near Γ, and the top of each band of modes may be too low. So may the highest frequency, and any gap between the bands may be too wide or not be real.", "The zone's boundary is listed only where a wave doubles the cell. The softest mode there has 44% of its kinetic energy on Y, 37% on S and 19% on V, and moves the atoms mostly along c.", "The spectrum has no gap wider than 6 cm⁻¹.", "The forces are those of its calculated ferromagnetic order at 0 K.", "The remaining notes are on the crystal's structure and ground state.", "Calculated moments can open a gap as narrow as this crystal's in one that is really a metal, as r²SCAN's do in TaSe₂, though a real gap may also be wider."]}, "run_times": {"this_property": ["r²SCAN single point, 81 runs (spin-polarised): from 73 s (20 atoms, 128 k-points) to 7.1 min (40 atoms, 64 k-points) on 16 vCPUs (Intel Xeon), summing to 5.4 h.", "phonopy, phonon spectrum and thermal properties from given force constants (20 atoms): 2 s on 4 vCPUs (AMD EPYC).", "phonopy, phonon density of states from given force constants (20 atoms): 2 s on 4 vCPUs (AMD EPYC).", "phonopy, phonon dispersion from given force constants (20 atoms): 1 s on 4 vCPUs (AMD EPYC).", "Together these used 86 vCPU-hours."]}}